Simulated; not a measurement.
{"formula": "Mg2Ir5B2As", "space_group": "P4/mbm", "property": "optical response and colour of a metal", "method": {"name": "r²SCAN", "program": "dft", "known_error": "In our tests on 21 metals, its reflectance near 633 nm missed the measured one by 4 percentage points in the median, but by 19 to 28 in copper, TiN and AuAl₂, and in an earlier test by 38 in VN."}, "notes": ["The spectrum is that of independent particles, without local fields or spin–orbit coupling. The free electrons' damping isn't calculated, but taken as 0.1 eV. The transitions between bands are smeared by 0.1 eV, and their lifetimes, which would smooth peaks and dips, are left out.", "A reflectance is a flat surface's at normal incidence, and the colour is that of its mirror reflection in daylight. They and ε are means over polarisations. The film is free-standing and has that mean ε, and the sunlight is AM1.5G. The sphere is far smaller than the wavelength, and a value for a range is a mean over photon energy.", "The lowest plasmon is taken as the first energy at which ε₁ rises through zero with an ε₂ under 2, or under 5 if that zero is sharp. The strongest peak of energy loss can lie far higher. Over 8 eV ε₁ often grazes zero, so the plasmon can be many eV wide, and another zero could have counted. Its energy hasn't been tested against measurement."], "values": {"unscreened_plasma_energy_of_free_electrons_eV": 4.22, "least_unscreened_plasma_energy_over_polarisations_eV": 3.06, "polarisation_of_plasmon_and_onset": "along c", "lowest_plasmon_eV": 23.41, "interband_onset_eV": null, "reflectance_percent": {"450 nm": 50, "550 nm": 47, "633 nm": 47, "650 nm": 47}, "permittivity_at_633_nm": {"ε1": 6.3, "ε2": 18}, "interband_ε2": {"0.5 eV": 37, "0.75 eV": 28, "1 eV": 21, "1.25 eV": 16, "1.5 eV": 20, "2 eV": 18, "3 eV": 15, "5 eV": 9.4}, "colour_CIELAB": {"L*": 74, "a*": 1, "b*": -2, "C*": 2}, "sunlight_absorbed_by_an_opaque_piece_percent": 46, "daylight_through_a_10_nm_film_percent": 25, "width_of_hyperbolic_range_eV": 0.0, "absorption_of_a_small_sphere_in_water_um2_per_um3": {"400 to 700 nm": 13, "700 to 1350 nm": 6.5}, "mean_interband_ε2_from_800_to_2500_nm": 23}, "structure": {"cell": {"a": 9.393, "c": 2.963}, "sites": [["Mg", "4g", 0.1747, 0.6747, 0], ["Ir", "2c", 0, 0.5, 0.5], ["Ir", "8j", 0.0734, 0.215, 0.5], ["B", "4g", 0.3748, 0.8748, 0], ["As", "2a", 0, 0, 0]], "relaxed_in": "r²SCAN", "starting_structure": "a calculated one from the Materials Project"}, "ground_state": {"method": "r²SCAN", "program": "dft", "energy_above_hull_meV_per_atom": 22, "magnetic_order": "none"}, "notes_on_the_results": {"notes": ["The DFT code found the electrons' ground state again for the spectrum, with its own PAW datasets, at the structure that an earlier build had relaxed. The spectrum's ε₁ includes, at each photon energy, the part from the empty bands above those that are summed, and from the atoms' cores where their datasets allow that.", "The free electrons' plasma energy is 4.22 eV (3.1 across c and 5.9 along c). The plasmon is given for light polarised along c, where the crystal conducts best. That polarisation's ε₁ first rises through zero at 1.69 eV, but with an ε₂ of 11 that is too damped to count as a plasmon. The lowest zero that is sharp, or has little loss, is the plasmon at 23.41 eV.", "For light polarised along c, the ε₂ of the transitions between bands is already over 1 at 0.3 eV, the lowest energy that is looked at, so no onset is given. A clear window, in which it stays under 1 just above the plasmon, is looked for only where the plasmon lies under 5 eV.", "At 633 nm, depending on the polarisation, it reflects 50% across c and 40% along c, a contrast of 10 points.", "Between 0.5 and 5 eV, a small sphere of it in water absorbs with its most prominent peak at 1.28 eV, where its cross-section for each volume is 8.0 μm² per μm³ and ε is −5.2 + 9.7i for the polarisation that absorbs most. By 5 eV that cross-section has risen further, to 45. The sphere's plasmon needs ε₁ near −3.5 and a small ε₂.", "From 0.88 eV to 1.68 eV, ε₁ is negative for one polarisation and positive for another, and that is the widest of several such stretches. But to count as hyperbolic it has to be larger in size than ε₂ in both, and no such range is 0.05 eV wide. Within that stretch it comes nearest at 1.30 eV, where ε is 8.1 + 21i across c and −4.1 + 10i along c."]}, "run_times": {"this_property": ["r²SCAN single point with independent-particle optics (20 atoms, 256 k-points, 134 empty bands, k·p interpolation between the k-points): 62 s on 16 vCPUs (Intel Xeon)."]}}